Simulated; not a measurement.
{"formula": "NiSb", "space_group": "P6_3/mmc", "property": "surface energy and work function", "of": {"face": "(1 0 -1 1)", "terminations": ["Ni, with Sb at 1.18 Å beneath it as cut", "Sb, with Ni at 0.24 Å beneath it as cut"]}, "method": {"name": "r²SCAN on a slab", "program": "dft", "known_error": "In our r²SCAN tests, work functions were 0.2 eV too low on average and up to 0.7 (37 faces of 16 crystals), and five elements' mean surface energies within 21% of measurement; compounds' are untested."}, "notes": ["The slab has no spin, so any moment that Ni would take up at the face is left out.", "The surface stress is rough: in our test on one face of a metal, it went from 0.8 to 1.9 N/m with the mesh and the thickness.", "The cut breaks 20.7 Ni–Sb (2.61 Å) and 4.1 Ni–Ni (2.56 Å) bonds per nm², for the two new faces together.", "The slab's two sides differ, so its energy and stress are their means, and any pair of numbers is in the order of the terminations.", "The slab is bare and stoichiometric. A learned potential (PET-OMat) chose its cut and starting positions, from which r²SCAN relaxed it, with its middle held. A reconstruction may have been missed, and no other thickness was tried.", "The values leave out spin–orbit coupling."], "structure": {"cell": {"a": 3.931, "c": 5.12}, "sites": [["Ni", "2a", 0, 0, 0], ["Sb", "2c", "1/3", "2/3", 0.25]], "relaxed_in": "r²SCAN", "starting_structure": "a measured one from the Crystallography Open Database", "slab": {"atoms": 24, "thickness_A": 17.0, "surface_cell": {"a": 3.93, "b": 6.45, "gamma": 72.3}}}, "values": {"mean_surface_energy_J_per_m2": 1.1, "work_function_eV": [4.39, 4.65], "mean_tensile_surface_stress_averaged_over_directions_N_per_m": 0.5, "outer_atoms_move_out_from_slab_middle_A": [{"Ni": -0.37}, {"Sb": 0.04}]}, "ground_state": {"method": "r²SCAN", "program": "dft", "energy_above_hull_meV_per_atom": 0, "magnetic_order": "none"}, "notes_on_the_results": {"notes": ["Another cut of this face gives 1.06 J/m²."]}, "run_times": {"this_property": ["The learned potential PET-OMat, first guess at the structure, which DFT may not use (4 atoms): 8 s on 4 vCPUs (AMD EPYC).", "The learned potential PET-OMat, screening and relaxations of candidate slabs, 4 runs (at most 112 atoms): from 24 s (1 face) to 2.2 min (13 faces) on 16 vCPUs (AMD EPYC), summing to 3.9 min.", "r²SCAN relaxation in a fixed cell, 5 runs (cell with vacuum): from 15 s (12 atoms, 100 k-points, 3 steps) to 1.9 min (48 atoms, 30 k-points, 4 steps) on 16 vCPUs (AMD EPYC), summing to 5.6 min.", "r²SCAN single point, 6 runs: from 17 s (8 atoms, 1,456 k-points) to 2.2 min (24 atoms, 196 k-points, cell with vacuum) on 16 vCPUs (AMD EPYC), summing to 6.8 min.", "r²SCAN single point, 4 runs: from 11 s (4 atoms, 2,548 k-points) to 1.7 min (4 atoms, 4,508 k-points) on 4 vCPUs (AMD EPYC), summing to 3.1 min.", "Together these used 4.5 vCPU-hours.", "These runs were for 5 cuts of its faces together."]}}